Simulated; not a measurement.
{"step": "(CH3)3CNH* → (CH3)3CN* + H*", "face": "β-Mo₂N(001)", "about": "Part of a network of reactions for the thermal atomic layer deposition of Mo2N on itself. The slab was cut from the crystal at rev-vdW-DF2's lattice (a = 4.244, c = 7.987 Å), and is 10.3 Å thick, with its lowest 67% of atoms held and Mo and N outermost. In rev-vdW-DF2 it had the lowest surface energy of 12 endings with the film's own formula, of 8 low-index faces that aren't polar, each in its smallest cell. In rev-vdW-DF2's tests of this slab with Cl, CO and an adatom, a finer k-mesh than the energies' moved an energy of adsorption by up to 0.03 eV (1.3%), a wider cell (where the site was the same) by 0.01 eV (0.4%), and more held layers by 0.01 eV (0.6%), where the percentages are of those energies' mean size. In rev-vdW-DF2 3.5% of the bulk crystal's phonon modes are imaginary, down to 125i cm⁻¹, so it may distort, though this slab didn't. By that functional's static energies this ending would take up more N wherever the film is stable, so a lone fragment here binds to a face that would probably be partly covered. Vibrations are taken on a rigid slab, so by the reduced mass the stretch of a bond to one of its N, other than H's, can be a quarter or more too low. The film is taken to be this form of the crystal, though it may grow in another, or be amorphous.", "method": "Plane-wave PAW DFT in our DFT code. rev-vdW-DF2 made the structures and vibrations, from starts that learned potentials proposed, and r²SCAN+rVV10, optB88-vdW and RPBE are single points on those structures. optB88-vdW is close kin to rev-vdW-DF2, so their agreement shows little, and RPBE has no dispersion, so it binds large fragments too weakly. A star marks what is adsorbed. Each fragment is alone in its cell on a clean face, where a film that grows is crowded and rough. Energies are electronic, with no zero-point energy unless they say so. The slab is Mo72N36, with its lowest 72 atoms held, in a cell of 1.08 nm² by 27.5 Å, with a dipole correction. Its k-mesh is 2×2 shifted for structures and 3×3 shifted for energies, which are extrapolated from a Gaussian smearing of 0.2 eV. Each energy had a search for lower electronic states. rev-vdW-DF2's also tested for a magnet, and the other methods have spin only where it found one. Wavenumbers are with the slab held still, so by the reduced mass the stretch of a bond to one of its atoms is too low, by up to about half where that atom is much the lighter. Reactants and products are each at their lowest found, and apart, from runs that aren't among those timed here. Atoms count as bonded within 1.22 times the sum of their covalent radii plus 0.1 Å, and hollows of different stacking aren't told apart.", "search": "The learned potential PET-MAD began 18 scans and 40 guesses with the bonds half made, and refined the lowest, which it also tried at 24 other places. Another learned potential climbed from 32 copies of the lowest tops. DFT tried 3 of the lowest paths, and a lower one may exist. Moves between sites and conformers are taken to be faster than the step. One calculator jumped between all these structures, which is the likely cause of any warning on its trajectory's energy.", "known_errors": ["Against 15 barriers of small molecules on Ru, Rh, Ir and NiAl, derived from measurements (three are those of functionals that match molecular beams, one of them RPBE), the mean absolute error was 0.41 eV (46% of the mean size) in rev-vdW-DF2, 0.50 (55%) in r²SCAN+rVV10, 0.35 (39%) in optB88-vdW and 0.16 (18%) in RPBE. On average rev-vdW-DF2 put the 7 from the gas 0.56 eV (77%) too low, the 5 splittings on the surface 0.29 eV (31%) too low and the 3 recombinations 0.28 eV (22%) too high. In rev-vdW-DF2, 29 differences between them of over 0.2 eV (0.87 on average) were 58% off, and 86% had the right sign. So rev-vdW-DF2 missed our pass mark (0.2 eV and 25%, with differences under 50% off and 85% right in sign). RPBE met it. Trends between faces are barely tested. No measured case had a halogen, a precursor or a large ligand, or was on Mo or a silicide.", "A random 162 steps were searched again on PET-MAD alone, about three times as hard and from another seed. In rev-vdW-DF2 its top was over 0.1 eV lower (about 14% of a typical barrier) in 24, and that much higher in 11. Only 10 of the lower ones were converged saddles that lead to the products, and those were at most 0.5 eV lower.", "As a test of the program alone, VASP made r²SCAN+rVV10 single points on the same structures for 1099 steps of smaller fragments without spin. Its barriers differed from our DFT code's by a mean 0.004 eV (0.6% of their mean size), and by at most 0.03."], "outcome": "The top is a saddle that was converged on DFT's forces, with a negative curvature along its mode. DFT relaxations from its two sides gave the structures before and after it. Those could stop at 0.05 eV/Å, so either may be a shelf and no true minimum.", "top_above_the_reactants_eV": {"rev-vdW-DF2": 0.98, "r²SCAN+rVV10": 1.11, "optB88-vdW": 1.05, "RPBE": 1.02, "range": "0.13 eV, 13% of their mean size (0.13 eV without RPBE)"}, "reaction_energy_eV": {"rev-vdW-DF2": -0.33, "r²SCAN+rVV10": -0.17, "optB88-vdW": -0.28, "RPBE": -0.23, "range": "0.16 eV, 63% of their mean size (0.16 eV without RPBE)", "signs": "agree"}, "rates": {"about": "By transition-state theory, at kT/h over the highest in free energy of the top and the two sides, with no tunnelling, diffusion or count of equivalent paths. Where two fragments meet, a constant is per site, and is to be multiplied by both coverages. The adsorbate's atoms vibrate harmonically on a rigid slab, with imaginary modes and those under 50 cm⁻¹ raised to that, which understates the entropy of what is loosely bound.", "°C": [200, 300, 400], "forward": {"rev-vdW-DF2_zero_point_change_to_the_top_eV": -0.24, "rev-vdW-DF2_prefactor_over_the_top_at_300_°C_per_s": "1.7e+13", "log10_rate_constant_per_s": {"rev-vdW-DF2": [5.2, 6.7, 7.7], "r²SCAN+rVV10": [3.9, 5.6, 6.8], "optB88-vdW": [4.4, 6.1, 7.2], "RPBE": [4.8, 6.4, 7.5], "range": [1.3, 1.1, 0.9], "range_without_RPBE": [1.3, 1.1, 0.9]}}, "backward": {"rev-vdW-DF2_zero_point_change_to_the_top_eV": -0.03, "rev-vdW-DF2_prefactor_over_the_top_at_300_°C_per_s": "4.3e+12", "log10_rate_constant_per_s": {"rev-vdW-DF2": [-1.1, 1.3, 3.0], "r²SCAN+rVV10": [-0.7, 1.6, 3.3], "optB88-vdW": [-1.3, 1.2, 2.9], "RPBE": [-0.3, 1.9, 3.6], "range": [1.0, 0.7, 0.7], "range_without_RPBE": [0.6, 0.4, 0.4]}}}, "in_rev-vdW-DF2": {"apart": {"(CH3)3CNH*": "H to 1 Mo; N to 2 Mo", "(CH3)3CN*": "N to 4 Mo", "H*": "H to 4 Mo"}, "along_the_path": {"before": {"eV_against_the_top_on_the_structures_mesh": -0.86, "parting_N14–H15_Å": 1.03, "bonded": "N to 2 Mo"}, "top": {"eV_against_the_top_on_the_structures_mesh": 0.0, "parting_N14–H15_Å": 1.45, "bonded": "N to 2 Mo; H to 2 Mo"}, "after": {"eV_against_the_top_on_the_structures_mesh": -0.38, "parting_N14–H15_Å": 2.13, "bonded": "N to 2 Mo; H to 3 Mo"}}, "at_the_top": {"bonds_to_the_slab_Å": {"N14–Mo(s)": [2.09, 2.12], "H15–Mo(s)": [2.02, 2.06]}, "own_bonds_Å": {"C1–C5": 1.53, "C5–C6": 1.54, "C5–C10": 1.53, "C5–N14": 1.47}, "bader_charge_e": -0.82, "bader_charges_e": {"C1": 0.01, "C5": 0.37, "C6": 0.03, "C10": 0.01, "N14": -1.09}, "work_function_eV": {"clean": 4.15, "with_it": 3.66}, "d_band_centre_of_the_bonded_atoms_when_clean_eV": -0.3, "largest_move_of_a_slab_atom_Å": 0.16, "wavenumbers_cm-1": "1063i 60 69 101 194 215 235 254 340 350 364 375 477 506 534 738 768 791 879 891 904 944 984 1005 1143 1179 1202 1316 1328 1357 1392 1409 1420 1436 1442 1451 2754 2762 2939 2963 2969 3010 3015 3022 3024", "structure_Å": "C1 0.00 0.00 2.73; H2 -0.43 0.05 3.75; H3 0.56 0.92 2.53; H4 -0.89 -0.04 2.06; C5 0.88 -1.24 2.56; C6 2.02 -1.21 3.60; H7 2.63 -0.31 3.45; H8 2.67 -2.09 3.47; H9 1.62 -1.21 4.62; C10 0.04 -2.51 2.76; H11 -0.41 -2.54 3.76; H12 0.64 -3.41 2.61; H13 -0.82 -2.53 2.05; N14 1.53 -1.25 1.24; H15 0.39 -1.34 0.35; Mo(s) 2.14 0.09 -0.24; Mo(s) 2.08 -2.70 -0.20; Mo(s) -0.84 -2.80 -0.32; Mo(s) -0.82 0.21 -0.26"}}, "run_times": ["a search for a fragment's poses with the learned potential PET-MAD (123 atoms): 994 s on 16 vCPUs (AMD EPYC).", "a search for a step's saddles with the learned potential PET-MAD (123 atoms): 1,050 s on 16 vCPUs (Intel Xeon).", "rev-vdW-DF2 search for a saddle and its ends in our DFT code, with the learned potential PET-MAD choosing the steps (123 atoms): 1,567 s on 16 vCPUs (Intel Xeon).", "rev-vdW-DF2 relaxation of a slab in our DFT code (108 atoms): 56 s on 16 vCPUs (AMD EPYC).", "rev-vdW-DF2 single point on a slab in our DFT code, with a search for lower electronic states, 3 runs (108 to 123 atoms): 31 to 1,487 s each on 16 vCPUs (AMD EPYC, Intel Xeon).", "r²SCAN+rVV10 single point on a slab in our DFT code, with a search for lower electronic states, 2 runs (108 to 123 atoms): 227 s each on 16 vCPUs (AMD EPYC).", "optB88-vdW single point on a slab in our DFT code, with a search for lower electronic states, 2 runs (108 to 123 atoms): 78 to 95 s each on 16 vCPUs (AMD EPYC, Intel Xeon).", "RPBE single point on a slab in our DFT code, with a search for lower electronic states, 2 runs (108 to 123 atoms): 110 to 122 s each on 16 vCPUs (AMD EPYC, Intel Xeon).", "searches for saddles and their ends with a learned potential, and not DFT (123 atoms): 22 s on one shared H100.", "rev-vdW-DF2 force constants of an adsorbate by finite differences in our DFT code, 3 runs (123 atoms): 649 to 1,207 s each on 16 vCPUs (AMD EPYC, Intel Xeon)."]}